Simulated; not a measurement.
{"formula": "La2Pd2Zn15", "space_group": "R-3m", "property": "Bader charges", "method": {"name": "r²SCAN, with Bader's analysis of the density", "program": "our DFT code", "known_error": "In our tests on over 100 crystals, our DFT code's and VASP's mean charges of an element differed by 0.01 e in the median, and by about 0.3 e at most, in perchlorates, where our DFT code's match a calculation with all the electrons."}, "notes": ["Sites are numbered by element in the order of the structure's list, and are given only where an element's atoms differ by 0.05 e or more.", "A Bader charge is not an oxidation state: in a salt it's usually smaller, and in an alloy it also counts how the atoms share the space.", "Our own script averages the atoms' charges, and gives any maximum of the density on a bond between two like atoms of a non-metal or metalloid to those atoms.", "Electrons between the atoms, as in an electride, count as an atom's unless the density has a maximum there."], "structure": {"cell": {"a": 9.037, "c": 13.166}, "sites": [["La", "6c", 0, 0, 0.339], ["Pd", "6c", 0, 0, 0.1091], ["Zn", "9d", 0.5, 0, 0.5], ["Zn", "18f", 0.282, 0, 0], ["Zn", "18h", 0.1658, 0.8342, 0.4891]], "relaxed_in": "r²SCAN", "starting_structure": "a calculated one from the Alexandria database"}, "values": {"mean_charges_e": {"La": 1.44, "Pd": -0.63, "Zn": -0.11}, "charges_of_unlike_sites_e": {"Zn1": -0.01, "Zn2": -0.11, "Zn3": -0.16}, "mean_basin_volumes_Å3": {"La": 22.1, "Pd": 18.6, "Zn": 15.3}}, "ground_state": {"method": "r²SCAN", "program": "our DFT code", "energy_above_hull_meV_per_atom": 7, "magnetic_order": "none"}, "run_times": {"this_property": ["Our DFT code, r²SCAN single point with Bader charges (19 atoms, 400 k-points): 24 s on 16 vCPUs (AMD EPYC)."]}}